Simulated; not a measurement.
{"formula": "TlPbDyCl6", "space_group": "P-31c", "property": "band gap", "method": {"name": "HSE06, without phonons or spin–orbit coupling, but for the values that name the coupling", "program": "Our DFT code (and our DFT code for the ground state's spin–orbit coupling)", "known_error": "In our tests on ten halides of Tl or Pb, HSE06 without spin–orbit coupling missed the measured gap by 0.3 eV on average, either way."}, "notes": ["Real 4f levels can lie within the gap, and absorb light below it.", "In our tests on five halides of Tl or Pb, HSE06's gap with the coupling was 0.4 to 1.0 eV narrower than the measured one.", "The remaining notes are on the crystal's structure and ground state.", "Dy is calculated as trivalent, with its 4f electrons held in the core, so their moment and levels are left out. Its PAW file is pslibrary's, regenerated with an added f projector that was set by agreement with VASP."], "structure": {"cell": {"a": 7.282, "c": 12.666}, "sites": [["Tl", "2b", 0, 0, 0], ["Pb", "2c", "1/3", "2/3", 0.25], ["Dy", "2d", "2/3", "1/3", 0.25], ["Cl", "12i", 0.0256, 0.3826, 0.6303]], "relaxed_in": "r²SCAN+rVV10", "starting_structure": "a calculated one from the Alexandria database"}, "values": {"band_gap_eV": 4.99, "gap_type": "direct", "valence_top_at": "Γ", "conduction_bottom_at": "Γ", "least_direct_gap_eV": 4.99, "band_gap_with_spin_orbit_eV": 4.24, "least_direct_gap_with_spin_orbit_eV": 4.27}, "ground_state": {"method": "r²SCAN+rVV10", "program": "Our DFT code, and our DFT code for spin–orbit coupling", "energy_above_hull_meV_per_atom": 57, "band_gap_eV": 4.43, "band_gap_with_spin_orbit_eV": 3.67, "magnetic_order_without_4f_moments": "none"}, "notes_on_the_results": {"notes": ["The gap with spin–orbit coupling is HSE06's, less the 0.75 eV that the coupling takes from the gap in r²SCAN+rVV10 on this structure. That is only an estimate. The least direct gap with it is estimated in the same way. HSE06 itself wasn't run with the coupling, which the build that ran it can't add with 4f electrons in the core.", "The remaining notes are on the crystal's structure and ground state.", "The earlier builds can't add it with PAW files that hold 4f electrons in the core. The two runs' gaps are 3.67 eV with the coupling and 4.43 eV without it, and the gap that is given adds that change to the ground state's own."]}, "run_times": {"this_property": ["Our DFT code, HSE06 single point with band energies (18 atoms, 12 k-points, bands at 3 k-points): 2.1 min on 16 vCPUs (Intel Xeon)."]}}